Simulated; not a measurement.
{"formula": "La6MoO12", "space_group": "R-3", "property": "vacancy", "of": {"defect": "Mo vacancy", "charge": 0}, "method": {"name": "r²SCAN supercell, relaxed in a fixed cell", "program": "dft", "known_error": "In 25 pure metals the vacancy's energy was 0.3 eV from the measured one on average and up to 1.1 eV off, and five vacancies other than O's in compounds with a gap were 0.2 to 1.1 eV too low; no alloy or metallic compound was checked, and of magnetic compounds only two oxides, whose O vacancies were 0.3 and 0.9 eV too high."}, "notes": ["It is in a supercell of 76 atoms that repeats every 10.3 Å.", "In the compound the chemical potential of Mo is at most its element's, and wherever it is lower, the vacancy costs less by as much.", "Only the neutral defect was calculated, though in a crystal with a gap a charged one may cost less.", "The remaining notes are on the crystal's structure and ground state.", "The gap in r²SCAN is typically 20 to 30% too narrow, by our tests."], "caution": "Some of these results are doubtful; see the notes after them.", "values": {"formation_energy_with_its_atom_put_in_its_element_eV": 13.78, "the_same_with_no_atom_moved_eV": 18.38, "element_as": "bcc Mo (space group Im-3m)", "change_of_net_moment_muB": 2.0}, "structure": {"cell": {"a": 10.294, "c": 9.939}, "sites": [["La", "18f", 0.0482, 0.2566, 0.6486], ["Mo", "3a", 0, 0, 0], ["O", "18f", 0.0375, 0.2277, 0.4046], ["O", "18f", 0.0403, 0.1754, 0.8939]], "relaxed_in": "r²SCAN", "starting_structure": "a calculated one from the Alexandria database"}, "ground_state": {"method": "r²SCAN", "program": "dft", "energy_above_hull_meV_per_atom": 8, "magnetic_order": "none"}, "notes_on_the_results": {"notes": ["Those differ slightly, which adds to the error of any difference between the runs, and can by itself fail a check.", "Relaxing moves the nearest atoms: 6 O by between 0.42 Å inwards and 0.66 Å outwards. That counts only the distance from the site, and the whole move is up to 1.12 Å. The distances that shorten by 0.4 Å or more, to under 3.6 Å, are 2 La–O from 2.76 to 2.35 Å, 2 O–O from 2.67 to 1.33 Å, 2 La–O from 4.27 to 3.42 Å, 2 O–O from 3.33 to 2.92 Å, 1 O–O from 3.90 to 3.06 Å and 4 O–O from 3.92 to 3.45 Å.", "The crystal's gap in r²SCAN is 2.78 eV, and the vacancy leaves 2.0 electrons in it, about 0.5 eV above the valence band, and 2.0 empty states in it, about 1.5 eV above the valence band. Further filled levels lie up to about 0.2 eV above the valence band.", "A learned potential (PET-OMat) gave DFT its first guess. It also pushed the atoms around this vacancy to look for other minima, and the lowest that it reached in that way led DFT to a higher form. Six further starting structures for DFT had a new bond or two between the vacancy's anions, or one anion moved into the empty site. One of the first kind gave the lowest form. Also relaxed: the same site from a pushed guess, 0.52 eV higher (its largest move is O's 1.85 Å and its shortest new contact is O–O at 1.33 Å); the same site from a starting structure with bonded anions, 0.56 eV higher (its largest move is O's 1.61 Å and its shortest new contact is O–O at 1.34 Å); the same site from a starting structure with bonded anions, 0.72 eV higher (its largest move is O's 1.06 Å, its shortest new contact is O–O at 1.35 Å and its highest filled level lies about 0.5 eV above the valence band); the same site from a starting structure with an anion in the empty site, 0.87 eV higher; the same site from a starting structure with bonded anions, 1.52 eV higher; the same site from the undistorted crystal, 2.95 eV higher."]}, "run_times": {"this_property": ["The learned potential PET-OMat, relaxations of a supercell with a vacancy (75 atoms, 1 defect position): 2.2 min on 16 vCPUs (AMD EPYC).", "r²SCAN relaxation in a fixed cell, 14 runs (2×2×2 k-mesh): from 34 s (75 atoms, 9 steps) to 3.3 min (75 atoms, spin-polarised, 12 steps) on 16 vCPUs (AMD EPYC), summing to 25 min.", "r²SCAN single point, 23 runs (75 atoms, spin-polarised): from 26 s to 97 s (both of those: 2×2×2 k-mesh) on 16 vCPUs (AMD EPYC), summing to 24 min.", "r²SCAN single point, 2 runs (19 atoms): 14 s (32 k-points) and 17 s (4×4×4 k-mesh) on 4 vCPUs (AMD EPYC).", "r²SCAN relaxation in a fixed cell (75 atoms, 2×2×2 k-mesh, spin-polarised, 11 steps): 24 min on 16 vCPUs (AMD EPYC).", "Together these used 20 vCPU-hours.", "Its runs, timed or not, include those on the perfect crystal, but not any shared ones behind its element's energy."]}}